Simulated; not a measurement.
{"formula": "C10H13CuN3O6", "space_group": "P-1", "property": "Bader charges", "method": {"name": "r²SCAN+rVV10, with Bader's analysis of the density", "program": "our DFT code", "known_error": "In our tests on over 100 crystals, our DFT code's and VASP's mean charges of an element differed by 0.01 e in the median, and by about 0.3 e at most, in perchlorates, where our DFT code's match a calculation with all the electrons."}, "notes": ["Sites are numbered by element in the order of the structure's list, and are given only where an element's atoms differ by 0.05 e or more.", "A Bader charge is not an oxidation state: in a salt it's usually smaller, and in an alloy it also counts how the atoms share the space.", "Our own script averages the atoms' charges, and gives any maximum of the density on a bond between two like atoms of a non-metal or metalloid to those atoms.", "The remaining notes are on the crystal's structure and ground state.", "r²SCAN binds monovalent Cu in oxides too weakly against divalent Cu and the metal, by about 0.1 eV for each Cu atom in our test against measurement. So it makes Cu₂O unstable against CuO and Cu, though the real one is stable.", "Without a U, the gap in r²SCAN+rVV10 of a compound with moments on an open d shell can be several times too narrow.", "r²SCAN+rVV10 can choose the wrong magnetic order, or give one to a crystal that really has none."], "caution": "The crystal's structure or ground state is in some doubt; see the notes after the results.", "values": {"mean_charges_e": {"N": -1.01, "H": 0.24, "Cu": 1.16, "C": 0.58, "O": -1.17}, "charges_of_unlike_sites_e": {"N1": -0.6, "N2": -1.11, "N3": -1.33, "H1": 0.09, "H2": 0.46, "H3": 0.12, "H4": 0.09, "H5": 0.04, "H6": 0.08, "H7": 0.07, "H8": 0.64, "H9": 0.1, "H10": 0.08, "H11": 0.62, "H12": 0.13, "H13": 0.63, "C1": 0.01, "C2": 0.0, "C3": 0.3, "C4": 1.74, "C5": 0.53, "C6": 0.65, "C7": 0.3, "C8": 0.01, "C9": 1.72, "C10": 0.5, "O1": -1.21, "O2": -1.27, "O3": -1.28, "O4": -0.78, "O5": -1.26, "O6": -1.23}, "mean_basin_volumes_Å3": {"N": 12.6, "H": 4.6, "Cu": 11.2, "C": 8.3, "O": 16.1}}, "structure": {"cell": {"a": 5.461, "b": 6.534, "c": 17.027, "alpha": 91.86, "beta": 95.13, "gamma": 106.22}, "sites": [["N", "2i", 0.1253, 0.305, 0.0524], ["N", "2i", 0.1304, 0.7723, 0.6046], ["N", "2i", 0.3841, 0.9463, 0.2124], ["H", "2i", 0.0276, 0.4598, 0.6416], ["H", "2i", 0.0345, 0.8773, 0.5844], ["H", "2i", 0.0941, 0.8366, 0.2838], ["H", "2i", 0.2352, 0.33, 0.8266], ["H", "2i", 0.2363, 0.4588, 0.4014], ["H", "2i", 0.1878, 0.7528, 0.4834], ["H", "2i", 0.249, 0.5444, 0.5389], ["H", "2i", 0.293, 0.3791, 0.1569], ["H", "2i", 0.3707, 0.3705, 0.9648], ["H", "2i", 0.3392, 0.8809, 0.0145], ["H", "2i", 0.3555, 0.2479, 0.6041], ["H", "2i", 0.3504, 0.9561, 0.8679], ["H", "2i", 0.4634, 0.3661, 0.6881], ["Cu", "2i", 0.3759, 0.9227, 0.6959], ["C", "2i", 0.0247, 0.7677, 0.0843], ["C", "2i", 0.041, 0.2497, 0.8383], ["C", "2i", 0.0552, 0.4059, 0.3637], ["C", "2i", 0.0974, 0.3399, 0.2811], ["C", "2i", 0.1421, 0.8414, 0.2235], ["C", "2i", 0.1754, 0.3097, 0.9801], ["C", "2i", 0.2665, 0.7155, 0.5406], ["C", "2i", 0.2802, 0.8684, 0.0736], ["C", "2i", 0.4491, 0.1679, 0.4465], ["C", "2i", 0.4523, 0.9572, 0.1381], ["O", "2i", 0.0867, 0.8002, 0.7575], ["O", "2i", 0.3034, 0.4298, 0.2542], ["O", "2i", 0.3121, 0.1818, 0.5002], ["O", "2i", 0.3451, 0.3798, 0.1025], ["O", "2i", 0.3241, 0.2509, 0.6598], ["O", "2i", 0.362, 0.0664, 0.3801]], "relaxed_in": "r²SCAN+rVV10", "starting_structure": "a measured one from the Crystallography Open Database"}, "ground_state": {"method": "r²SCAN+rVV10", "program": "our DFT code", "energy_above_hull_meV_per_atom": 239, "magnetic_order": "antiferromagnetic", "kind_of_order_is_decided_in_this_method": false}, "notes_on_the_results": {"notes": ["The remaining notes are on the crystal's structure and ground state.", "The magnetic order is undecided, since the lowest states are too close to rank with confidence."]}, "run_times": {"this_property": ["Our DFT code, r²SCAN+rVV10 single point with Bader charges (66 atoms, 70 k-points, spin-polarised): 4.3 min on 16 vCPUs (Intel Xeon)."]}}